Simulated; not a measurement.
{"formula": "Nb2P4O15", "space_group": "P2_1", "property": "electric field gradients and quadrupole couplings", "method": {"name": "r²SCAN", "program": "dft", "known_error": "In our tests on 74 crystals, 83 quadrupole couplings of various elements lay typically 10% from the measured ones, and within 25% four times in five, though small ones can be far off."}, "notes": ["The gradients are for atoms at rest. Vzz is the tensor's principal value of largest size. A coupling is the size of eQVzz/h, for the isotope's tabulated quadrupole moment Q (Stone, IAEA, INDC(NDS)-0833, 2021). A site's number counts its element's sites in the structure's order.", "The remaining notes are on the crystal's structure and ground state.", "In a wide-gap oxide of Ti, V, Nb, Ta, Mo or W, the gap in r²SCAN is typically 0 to 15% below the measured edge of absorption, by our tests."], "caution": "Some of these results are doubtful; see the notes after them.", "values": {"sites": {"Nb1": {"Vzz_1e21_V_per_m2": -10.3, "asymmetry": 0.13, "Vzz_axis": "towards a neighbouring O", "isotope": "93Nb", "quadrupole_coupling_size_MHz": 79.9, "highest_NQR_line_MHz": 13.3}, "Nb2": {"Vzz_1e21_V_per_m2": 6.47, "asymmetry": 0.98, "isotope": "93Nb", "quadrupole_coupling_size_MHz": 50.0, "highest_NQR_line_MHz": 7.65}, "P1": {"Vzz_1e21_V_per_m2": 4.39, "asymmetry": 0.19}, "P2": {"Vzz_1e21_V_per_m2": 4.56, "asymmetry": 0.07}, "P3": {"Vzz_1e21_V_per_m2": -6.61, "asymmetry": 0.56}, "P4": {"Vzz_1e21_V_per_m2": -6.24, "asymmetry": 0.57}, "O1": {"Vzz_1e21_V_per_m2": 10.2, "asymmetry": 0.14, "isotope": "17O", "quadrupole_coupling_size_MHz": 6.32, "highest_NQR_line_MHz": 1.89}, "O2": {"Vzz_1e21_V_per_m2": 10.1, "asymmetry": 0.22, "isotope": "17O", "quadrupole_coupling_size_MHz": 6.27, "highest_NQR_line_MHz": 1.86}, "O3": {"Vzz_1e21_V_per_m2": -5.74, "asymmetry": 0.03, "isotope": "17O", "quadrupole_coupling_size_MHz": 3.56, "highest_NQR_line_MHz": 1.07}, "O4": {"Vzz_1e21_V_per_m2": -5.29, "asymmetry": 0.11, "isotope": "17O", "quadrupole_coupling_size_MHz": 3.27, "highest_NQR_line_MHz": 0.98}, "O5": {"Vzz_1e21_V_per_m2": 10.5, "asymmetry": 0.21, "isotope": "17O", "quadrupole_coupling_size_MHz": 6.51, "highest_NQR_line_MHz": 1.94}, "O6": {"Vzz_1e21_V_per_m2": 9.68, "asymmetry": 0.06, "isotope": "17O", "quadrupole_coupling_size_MHz": 5.99, "highest_NQR_line_MHz": 1.8}, "O7": {"Vzz_1e21_V_per_m2": 10.1, "asymmetry": 0.15, "isotope": "17O", "quadrupole_coupling_size_MHz": 6.25, "highest_NQR_line_MHz": 1.87}, "O8": {"Vzz_1e21_V_per_m2": 9.91, "asymmetry": 0.28, "isotope": "17O", "quadrupole_coupling_size_MHz": 6.13, "highest_NQR_line_MHz": 1.81}, "O9": {"Vzz_1e21_V_per_m2": 8.95, "asymmetry": 0.21, "isotope": "17O", "quadrupole_coupling_size_MHz": 5.54, "highest_NQR_line_MHz": 1.65}, "O10": {"Vzz_1e21_V_per_m2": 9.09, "asymmetry": 0.16, "isotope": "17O", "quadrupole_coupling_size_MHz": 5.63, "highest_NQR_line_MHz": 1.68}, "O11": {"Vzz_1e21_V_per_m2": 14.3, "asymmetry": 0.37, "isotope": "17O", "quadrupole_coupling_size_MHz": 8.82, "highest_NQR_line_MHz": 2.58}, "O12": {"Vzz_1e21_V_per_m2": 14.0, "asymmetry": 0.38, "isotope": "17O", "quadrupole_coupling_size_MHz": 8.69, "highest_NQR_line_MHz": 2.54}, "O13": {"Vzz_1e21_V_per_m2": 9.93, "asymmetry": 0.13, "isotope": "17O", "quadrupole_coupling_size_MHz": 6.15, "highest_NQR_line_MHz": 1.84}, "O14": {"Vzz_1e21_V_per_m2": 9.83, "asymmetry": 0.03, "isotope": "17O", "quadrupole_coupling_size_MHz": 6.08, "highest_NQR_line_MHz": 1.82}, "O15": {"Vzz_1e21_V_per_m2": 15.8, "asymmetry": 0.09, "isotope": "17O", "quadrupole_coupling_size_MHz": 9.76, "highest_NQR_line_MHz": 2.92}}}, "structure": {"cell": {"a": 8.435, "b": 6.649, "c": 10.951, "beta": 105.79}, "sites": [["Nb", "2a", 0.1961, 0, 0.4017], ["Nb", "2a", 0.2158, 0.9766, 0.8975], ["P", "2a", 0.1732, 0.6731, 0.1432], ["P", "2a", 0.1901, 0.2971, 0.6577], ["P", "2a", 0.413, 0.6149, 0.6113], ["P", "2a", 0.4163, 0.3512, 0.1456], ["O", "2a", 0.0153, 0.5566, 0.094], ["O", "2a", 0.0355, 0.4152, 0.5983], ["O", "2a", 0.1606, 0.2149, 0.3159], ["O", "2a", 0.1707, 0.809, 0.7769], ["O", "2a", 0.1735, 0.809, 0.2534], ["O", "2a", 0.1993, 0.2271, 0.7909], ["O", "2a", 0.2193, 0.1273, 0.5739], ["O", "2a", 0.2218, 0.7826, 0.0376], ["O", "2a", 0.2815, 0.7108, 0.5113], ["O", "2a", 0.3089, 0.1986, 0.0661], ["O", "2a", 0.319, 0.5193, 0.1975], ["O", "2a", 0.3451, 0.4425, 0.6823], ["O", "2a", 0.4463, 0.0215, 0.4294], ["O", "2a", 0.464, 0.957, 0.9143], ["O", "2a", 0.4818, 0.7692, 0.7213]], "relaxed_in": "r²SCAN", "starting_structure": "a calculated one from the Materials Project"}, "ground_state": {"method": "r²SCAN", "program": "dft", "energy_above_hull_meV_per_atom": 15, "magnetic_order": "none"}, "notes_on_the_results": {"notes": ["By Löwdin's projections, Nb1's d orbitals hold 2.98 electrons, and dxy + dx²−y² − (dxz + dyz)/2 − dz² is −0.40, with z along the axis of Vzz; Nb2's d orbitals hold 2.98 electrons, and dxy + dx²−y² − (dxz + dyz)/2 − dz² is +0.19, with z along the axis of Vzz. These counts move charge from anions to cations, so they compare only between sites with like neighbours, and to about 0.03 electron. A positive imbalance makes Vzz more positive, but uneven p orbitals, which aren't counted, often outweigh it.", "Where the asymmetry is near 1, Vzz's sign and axis say little.", "The remaining notes are on the crystal's structure and ground state.", "The crystal's relaxation began in space group P1 with 42 atoms in the primitive cell, and ended within 0.03 Å of the higher symmetry of space group P2_1."]}, "run_times": {"this_property": ["r²SCAN single point with electric field gradients (42 atoms, 72 k-points): 41 s on 16 vCPUs (AMD EPYC).", "r²SCAN single point (42 atoms, 72 k-points): 62 s on 16 vCPUs (AMD EPYC).", "Together these used 27 vCPU-minutes."]}}